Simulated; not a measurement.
{"material": "amorphous SiO₂/largely crystalline HfO₂ with an oxide layer of 75% Ca and 25% Mg", "family": "dipole layers between amorphous silica and largely crystalline hafnia", "design": {"dopant": "Ca", "codopant": "Mg", "share": 25}, "added_cations_1e14_per_cm2": {"Ca": 5.44, "Mg": 1.81}, "method": "Learned potentials made this structure. NEP89 quenched the two films, and PET-MAD relaxed them, and then, with every mass set to 25 u, melted the middle of the stack at 5000 K, held it at 3200 K for 4.5 ps, cooled it to 1400 K in 9 ps and then to 100 K, and relaxed it. r²SCAN at 500 eV (PAW, Γ point, dipole correction) then relaxed it for up to 12 steps, towards 0.12 eV/Å. Atoms tagged 0 stayed where the potentials put them, and those tagged 2 moved as one body. The undoped stacks' and crystalline oxides' values were calculated beforehand in the DFT code, with the same PAW files. A threshold shift is the vacuum step of a blank, which is the same stack with a layer of HfO₂, less this stack's.", "check_against_measurements": "This method missed its check: for six elements, differences between mean shifts were 0.32 V off, where 0.25 was allowed and predicting no change gives 0.44. That supports a large change's direction, and not its size. The other quantities are unchecked. No measured shift was compared for Ca.", "limits": "There is no silicon channel, gate metal or fixed charge, and the layer was put at the interface by hand. The potentials have no explicit long-range electrostatics. PET-MAD's energies favour large dipoles more than r²SCAN's do, so it probably exaggerates differences between layers. The slab's free faces can set its gap. The melt's height is fixed by an assumed volume for each oxide, which the added thickness mostly repeats.", "note": "This is one small glass. Its step scatters from glass to glass by 0.6 to 1.2 V, depending on the layer, so only the mean of many is a prediction. A state's shares are as the DFT code divides it among the atoms, and another division would give other shares.", "zero_of_the_shifts": "The blank only adds HfO₂ to HfO₂, which should shift nothing, yet its vacuum step lies 0.26 ± 0.05 V from that of the stack with no layer, for an unknown cause. So the zero of these shifts is unsure by about that much, and those from the blank were mostly more negative than the measured ones.", "threshold_shift_of_all_cells_V": {"mean": -0.756, "standard_error": 0.079, "cells": 127, "mean_from_the_stack_with_no_layer": -0.495}, "r2SCAN": {"vacuum_step_hafnia_less_silica_eV": -0.261, "slab_gap_eV": 4.073, "highest_filled_state_shares": {"O": 0.96, "Si": 0.0, "Hf": 0.04, "Ca": 0.0, "Mg": 0.0}, "lowest_empty_state_shares": {"O": 0.41, "Si": 0.03, "Hf": 0.54, "Ca": 0.02, "Mg": 0.0}, "threshold_shift_V": -1.601, "largest_force_left_eV_per_angstrom": 0.063, "dopants": {"Ca": {"effective_coordination_number": 4.79, "oxygen_bond_angstrom": 2.343, "share_of_its_oxygens_on_Si": 0.54, "share_of_its_oxygens_on_Hf": 0.79}, "Mg": {"effective_coordination_number": 5.01, "oxygen_bond_angstrom": 2.117, "share_of_its_oxygens_on_Si": 0.25, "share_of_its_oxygens_on_Hf": 1.0}}, "Si_O_Si_bridges": 39, "oxygens_on_one_Si": 18, "O_O_bonds": 0}, "structure_from_the_learned_potentials": {"cell_angstrom": [10.5, 10.5, 28.0], "elements": "O O O O Si O Si O O O O O Si O O Si Si Si O Si Si O O O Si O Si O O Si O O O Si O O O O O Si Si O O Si O O O O O Si Si O O O O O O Si Si O Si O O O Si Si O O Si O O Si O Hf Hf O O O O O O O O O O O O Hf O O Hf Hf O O O Hf Hf O O Hf O Hf Hf O Hf Hf Hf Hf O O Hf O Hf O O O O O O O O O O Hf O O O O Hf Hf Hf Hf O O O O Hf O Hf O O Hf O O O Ca O O Ca O Ca Mg O Ca O O Mg O Ca Ca", "tags": "0100111100100001010001101111000100100000111011001000101111110001101011012121122222111221122212221112111211211122221211112111212221121222222121111111111111111111", "positions_angstrom": [[7.958, 3.794, 7.418], [6.265, 8.824, 9.828], [5.118, 6.359, 5.118], [9.864, 5.05, 5.867], [3.088, 9.082, 9.467], [0.768, 3.122, 9.582], [2.216, 9.249, 15.387], [4.652, 2.497, 11.295], [9.252, 0.925, 7.569], [0.346, 1.408, 5.436], [5.047, 6.301, 14.093], [6.62, 9.999, 7.432], [1.799, 3.466, 8.38], [5.679, 4.941, 7.207], [5.818, 0.955, 5.259], [9.357, 7.745, 12.056], [1.825, 1.175, 6.114], [4.418, 3.674, 10.204], [1.164, 7.209, 6.325], [4.845, 2.131, 5.81], [5.746, 4.946, 5.574], [5.961, 3.617, 9.464], [2.491, 5.886, 14.77], [1.703, 10.051, 6.119], [0.359, 1.94, 10.636], [2.666, 9.816, 10.76], [6.832, 7.519, 10.629], [7.807, 0.129, 15.848], [5.318, 7.782, 7.448], [0.31, 5.913, 6.899], [3.46, 8.271, 5.773], [4.935, 6.194, 16.88], [8.858, 8.914, 8.598], [5.643, 9.071, 8.381], [3.621, 7.551, 9.807], [2.117, 8.838, 8.198], [7.311, 4.863, 5.109], [4.976, 3.59, 5.058], [1.847, 2.175, 7.402], [2.095, 8.552, 6.6], [9.182, 7.428, 9.141], [6.292, 8.665, 15.084], [8.022, 0.507, 9.992], [9.296, 1.217, 5.94], [5.489, 0.787, 14.587], [3.323, 3.48, 8.995], [4.357, 10.012, 8.699], [9.771, 6.56, 7.924], [7.756, 6.716, 9.555], [6.4, 3.652, 7.891], [5.002, 7.804, 5.848], [8.697, 2.614, 5.364], [7.745, 7.954, 11.856], [8.28, 0.032, 5.39], [0.018, 0.496, 9.814], [9.42, 2.402, 11.329], [5.609, 6.754, 11.265], [9.169, 0.048, 8.954], [3.477, 6.872, 14.012], [10.022, 7.572, 10.539], [6.719, 10.214, 5.795], [3.318, 1.574, 5.536], [5.481, 2.404, 7.32], [9.625, 9.274, 12.684], [6.212, 10.215, 15.545], [8.514, 4.124, 5.921], [1.339, 1.681, 11.847], [6.064, 8.851, 5.17], [5.904, 4.879, 13.929], [3.869, 5.039, 10.852], [1.253, 4.799, 7.631], [4.017, 6.624, 11.07], [6.282, 2.505, 21.119], [9.224, 7.848, 17.661], [7.746, 2.503, 22.511], [10.036, 9.716, 16.893], [0.154, 4.082, 19.244], [1.028, 6.006, 21.122], [1.029, 9.51, 21.118], [1.031, 2.509, 21.128], [9.004, 9.519, 20.921], [3.793, 7.759, 22.878], [4.649, 2.453, 17.098], [4.972, 3.64, 14.416], [2.264, 0.338, 14.972], [6.599, 4.251, 22.941], [3.756, 9.52, 20.922], [0.589, 2.144, 15.131], [7.531, 6.758, 17.747], [3.791, 4.257, 22.888], [5.169, 7.754, 21.412], [7.751, 6.002, 22.51], [7.163, 5.273, 14.918], [1.354, 7.758, 22.93], [9.007, 2.506, 20.929], [5.163, 0.756, 21.411], [5.702, 2.56, 18.641], [5.319, 0.724, 19.358], [5.336, 10.12, 16.958], [10.413, 0.759, 21.413], [10.012, 0.771, 14.104], [6.597, 6.89, 15.949], [5.99, 9.473, 18.753], [6.604, 7.754, 22.937], [4.117, 6.053, 18.714], [9.471, 9.486, 14.951], [7.751, 9.507, 22.507], [1.124, 2.405, 18.44], [10.308, 0.923, 19.184], [2.592, 7.443, 18.964], [2.501, 6.006, 22.507], [6.278, 9.505, 21.122], [2.5, 2.507, 22.516], [9.038, 4.258, 22.885], [2.409, 9.223, 16.98], [1.347, 0.756, 22.94], [2.358, 0.775, 18.634], [10.107, 2.141, 16.906], [0.831, 8.604, 14.801], [5.352, 4.415, 19.274], [9.038, 0.755, 22.886], [7.815, 2.168, 13.425], [2.662, 4.812, 18.212], [1.816, 9.244, 18.917], [6.596, 0.756, 22.936], [0.101, 8.093, 19.201], [3.789, 0.759, 22.884], [1.35, 4.26, 22.942], [10.416, 7.758, 21.409], [8.855, 0.772, 17.77], [8.497, 0.793, 12.144], [10.415, 4.255, 21.416], [10.223, 6.143, 17.39], [9.006, 6.008, 20.925], [9.043, 7.76, 22.878], [3.758, 6.003, 20.925], [2.5, 9.51, 22.506], [3.756, 2.511, 20.93], [5.163, 4.252, 21.416], [6.525, 0.58, 12.014], [6.28, 6.002, 21.126], [5.847, 2.172, 13.133], [5.243, 7.77, 19.303], [8.738, 7.715, 15.624], [3.201, 7.045, 12.399], [1.636, 10.198, 12.594], [7.901, 9.524, 18.415], [3.383, 8.405, 14.596], [3.532, 4.245, 16.123], [6.518, 4.285, 12.575], [0.227, 6.1, 15.003], [3.403, 0.945, 16.8], [7.605, 2.372, 18.116], [5.804, 0.969, 9.985], [0.022, 3.829, 14.468], [9.71, 6.494, 12.966], [1.118, 5.913, 18.818], [2.017, 2.543, 16.558], [8.625, 4.678, 18.446], [8.862, 4.165, 12.879]]}, "structure_after_r2SCAN": {"cell_angstrom": [10.5, 10.5, 28.0], "elements": "O O O O Si O Si O O O O O Si O O Si Si Si O Si Si O O O Si O Si O O Si O O O Si O O O O O Si Si O O Si O O O O O Si Si O O O O O O Si Si O Si O O O Si Si O O Si O O Si O Hf Hf O O O O O O O O O O O O Hf O O Hf Hf O O O Hf Hf O O Hf O Hf Hf O Hf Hf Hf Hf O O Hf O Hf O O O O O O O O O O Hf O O O O Hf Hf Hf Hf O O O O Hf O Hf O O Hf O O O Ca O O Ca O Ca Mg O Ca O O Mg O Ca Ca", "tags": "0100111100100001010001101111000100100000111011001000101111110001101011012121122222111221122212221112111211211122221211112111212221121222222121111111111111111111", "positions_angstrom": [[7.958, 3.794, 7.418], [6.261, 8.83, 9.83], [5.118, 6.359, 5.118], [9.864, 5.05, 5.867], [3.092, 9.1, 9.448], [0.77, 3.147, 9.571], [2.194, 9.431, 15.213], [4.609, 2.538, 11.267], [9.252, 0.925, 7.569], [0.346, 1.408, 5.436], [5.04, 6.486, 13.939], [6.62, 9.999, 7.432], [1.799, 3.466, 8.38], [5.679, 4.941, 7.207], [5.818, 0.955, 5.259], [9.319, 7.786, 12.019], [1.825, 1.175, 6.114], [4.399, 3.707, 10.171], [1.164, 7.209, 6.325], [4.845, 2.131, 5.81], [5.746, 4.946, 5.574], [5.948, 3.656, 9.456], [2.495, 6.084, 14.71], [1.703, 10.051, 6.119], [0.325, 1.996, 10.629], [2.698, 9.87, 10.726], [6.8, 7.49, 10.595], [7.762, 0.301, 15.665], [5.318, 7.782, 7.448], [0.31, 5.913, 6.899], [3.46, 8.271, 5.773], [4.935, 6.367, 16.691], [8.858, 8.914, 8.598], [5.643, 9.071, 8.381], [3.596, 7.563, 9.739], [2.117, 8.838, 8.198], [7.311, 4.863, 5.109], [4.976, 3.59, 5.058], [1.847, 2.175, 7.402], [2.095, 8.552, 6.6], [9.159, 7.425, 9.124], [6.256, 8.842, 14.894], [7.984, 0.533, 9.969], [9.296, 1.217, 5.94], [5.384, 0.969, 14.521], [3.332, 3.481, 8.949], [4.357, 10.012, 8.699], [9.771, 6.56, 7.924], [7.727, 6.713, 9.505], [6.4, 3.652, 7.891], [5.002, 7.804, 5.848], [8.697, 2.614, 5.364], [7.698, 7.86, 11.849], [8.28, 0.032, 5.39], [-0.015, 0.524, 9.842], [9.381, 2.508, 11.245], [5.552, 6.732, 11.173], [9.144, 0.059, 8.963], [3.467, 7.042, 13.905], [9.993, 7.571, 10.516], [6.719, 10.214, 5.795], [3.318, 1.574, 5.536], [5.481, 2.404, 7.32], [9.547, 9.337, 12.568], [6.169, 10.373, 15.402], [8.514, 4.124, 5.921], [1.282, 1.746, 11.861], [6.064, 8.851, 5.17], [5.894, 5.06, 13.773], [3.781, 5.054, 10.801], [1.253, 4.799, 7.631], [3.96, 6.635, 11.003], [6.275, 2.731, 20.915], [9.2, 8.049, 17.515], [7.74, 2.729, 22.308], [10.023, 9.887, 16.725], [0.134, 4.285, 19.028], [1.022, 6.232, 20.918], [1.022, 9.736, 20.915], [1.025, 2.735, 20.925], [8.998, 9.745, 20.717], [3.786, 7.985, 22.674], [4.646, 2.638, 16.936], [4.952, 3.838, 14.281], [2.196, 0.505, 14.74], [6.592, 4.477, 22.737], [3.749, 9.746, 20.718], [0.631, 2.257, 14.881], [7.506, 6.959, 17.598], [3.784, 4.483, 22.684], [5.162, 7.98, 21.208], [7.744, 6.228, 22.306], [7.159, 5.443, 14.753], [1.347, 7.984, 22.727], [9.0, 2.732, 20.726], [5.156, 0.982, 21.207], [5.708, 2.78, 18.462], [5.345, 0.944, 19.162], [5.313, 10.266, 16.815], [10.406, 0.985, 21.21], [9.91, 0.901, 13.909], [6.598, 7.072, 15.775], [6.002, 9.675, 18.604], [6.597, 7.98, 22.733], [4.11, 6.271, 18.518], [9.429, 9.629, 14.831], [7.744, 9.733, 22.304], [1.095, 2.606, 18.205], [10.277, 1.15, 18.984], [2.585, 7.668, 18.759], [2.494, 6.232, 22.304], [6.272, 9.731, 20.918], [2.493, 2.733, 22.312], [9.032, 4.484, 22.681], [2.411, 9.46, 16.796], [1.34, 0.982, 22.736], [2.335, 0.994, 18.446], [10.12, 2.253, 16.648], [0.81, 8.769, 14.641], [5.368, 4.645, 19.074], [9.031, 0.981, 22.682], [7.773, 2.365, 13.355], [2.655, 5.015, 18.038], [1.809, 9.462, 18.753], [6.589, 0.982, 22.733], [0.093, 8.312, 19.021], [3.782, 0.985, 22.68], [1.344, 4.486, 22.739], [10.409, 7.984, 21.205], [8.831, 1.002, 17.58], [8.487, 0.939, 12.144], [10.408, 4.481, 21.213], [10.203, 6.352, 17.233], [8.999, 6.234, 20.721], [9.036, 7.986, 22.674], [3.752, 6.229, 20.721], [2.493, 9.736, 22.302], [3.749, 2.737, 20.726], [5.156, 4.478, 21.212], [6.52, 0.676, 12.039], [6.273, 6.228, 20.922], [5.817, 2.321, 13.077], [5.242, 7.971, 19.11], [8.689, 7.879, 15.476], [3.135, 7.115, 12.298], [1.514, 10.19, 12.47], [7.895, 9.738, 18.222], [3.367, 8.597, 14.418], [3.523, 4.42, 15.976], [6.49, 4.444, 12.421], [0.246, 6.21, 14.927], [3.41, 1.123, 16.627], [7.61, 2.604, 17.928], [5.752, 0.937, 10.037], [0.076, 3.958, 14.266], [9.736, 6.569, 12.936], [1.114, 6.113, 18.628], [2.018, 2.718, 16.332], [8.554, 4.923, 18.38], [8.841, 4.325, 12.786]]}, "run_times": ["melt and quench of 2 cells with the learned potential PET-MAD, 64 runs (160 atoms): 1,933 to 5,438 s each on 4 vCPUs (AMD EPYC, Intel Xeon).", "r²SCAN relaxation, 127 runs (160 atoms): 93 to 488 s each on 16 vCPUs (AMD EPYC, Intel Xeon).", "HSE06 single point, 4 runs (160 atoms): 426 to 916 s each on 16 vCPUs (AMD EPYC, Intel Xeon)."]}